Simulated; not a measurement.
{"formula": "TlPd2S3", "space_group": "R-3m", "property": "orbital make-up of the electronic states", "method": {"name": "r²SCAN, with Löwdin's projections of the states", "program": "our DFT code", "known_error": "In our tests on 61 crystals, our DFT code and VASP agreed within 0.05 eV on a centre and 1 point on a share nine times in ten, but another choice of orbitals often changes a share by 10 to 60% of itself, and typically moves a centre by 0.1 eV, or by 0.3 for an early metal's d and 0.7 for a metal's p."}, "notes": ["Our DFT code projects the states on free atoms' orbitals, made orthogonal by Löwdin's method, and our own script averages over energy, so counts and shares are approximate.", "A shell's centre is the mean energy of the middle 80% of its filled states, over all its element's atoms, and its marks are the means around their 10% and 90% points. Its count includes its share of the bonds, so a formally empty shell has one too.", "Energies are from the valence-band top, and states are counted down to −12 eV, or −17 for Tl 6s, Tl 6p and S 3p. A shell may have gaps between its marks, so its centre is a mean and needn't be a level. Weight in a distant band can pull a mark far out, and the centre too.", "The shares of the highest filled and the lowest empty state are means over any states that are degenerate with them. Those within 0.3 eV can differ, since a flatter band nearby can outweigh that state.", "The rest of the states lies in shells that aren't named, such as most elements' outer s, or in no orbital, as between the atoms. Most metals' empty p shells aren't projected on, so their neighbours' counts and shares take in part of that weight.", "These states are calculated without spin–orbit coupling, which would split Tl 6p."], "caution": "The crystal's structure or ground state is in some doubt; see the notes after the results.", "values": {"filled_shells": {"Tl 6s": {"electrons_per_atom": 1.9, "centre_eV": -4.57, "lower_mark_eV": -6.1, "upper_mark_eV": -0.8}, "Tl 6p": {"electrons_per_atom": 0.9, "centre_eV": null, "lower_mark_eV": null, "upper_mark_eV": -0.9}, "Pd 4d": {"electrons_per_atom": 8.8, "centre_eV": -2.94, "lower_mark_eV": -5.2, "upper_mark_eV": -0.9}, "S 3p": {"electrons_per_atom": 4.5, "centre_eV": -2.89, "lower_mark_eV": -5.5, "upper_mark_eV": -0.5}}, "shares_within_0.3_eV_of_the_valence_band_top_percent": {"S 3p": 56, "Pd 4d": 30, "Tl 6s": 8, "Tl 6p": 2, "the rest": 4}, "shares_within_0.3_eV_of_the_conduction_band_bottom_percent": {"S 3p": 54, "Pd 4d": 32, "Tl 6p": 6, "the rest": 8}, "shares_of_the_highest_filled_state_percent": {"Pd 4d": 36, "S 3p": 29, "Tl 6s": 23, "Tl 6p": 2, "the rest": 10}, "shares_of_the_lowest_empty_state_percent": {"S 3p": 55, "Pd 4d": 35, "Tl 6p": 1, "the rest": 9}}, "structure": {"cell": {"a": 7.014, "c": 18.62}, "sites": [["Tl", "6c", 0, 0, 0.2045], ["Pd", "3a", 0, 0, 0], ["Pd", "9e", 0.5, 0, 0], ["S", "18h", 0.164, 0.836, 0.6009]], "relaxed_in": "r²SCAN", "starting_structure": "a calculated one from the Alexandria database"}, "ground_state": {"method": "r²SCAN", "program": "our DFT code", "energy_above_hull_meV_per_atom": 0, "magnetic_order": "none"}, "notes_on_the_results": {"notes": ["Part of Tl 6p lies far down, among the s bands, which pull its lower mark down to −12.2 eV, and can pull its centre too, which comes out at −3.65 eV, so neither is given as a value.", "The remaining notes are on the crystal's structure and ground state.", "Without spin–orbit coupling, a narrow gap in r²SCAN of a compound of Sb, Te, Hg or Tl can be too wide as well as too narrow."]}, "run_times": {"this_property": ["Our DFT code, r²SCAN single point with density of states (12 atoms, 5×5×5 k-mesh, 10×10×10 k-mesh for the density of states): 18 s on 16 vCPUs (Intel Xeon)."]}}